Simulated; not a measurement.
{"formula": "Li3AlBi2", "space_group": "Ibam", "property": "effective masses", "method": {"name": "r²SCAN without spin–orbit coupling or phonons, as the bare bands' conductivity masses, averaged over each edge's carriers at 300 K", "program": "The DFT code and BoltzTraP2 26.3.1", "known_error": "In our tests on two lead chalcogenides, of whose gaps spin–orbit coupling takes much, masses without it were about four times the measured ones or more."}, "notes": ["A carrier's mass is the harmonic mean over directions.", "The distance to the next band is the least at one k-point, among the states within 0.1 eV of the edge.", "Coordinates of k are in the reciprocal axes of the conventional cell.", "The remaining notes are on the crystal's structure and ground state.", "Without spin–orbit coupling, the gap in r²SCAN of a compound of Pb, Bi or Po can be far wider than the real one, as it is in PbTe and Bi₂Te₃.", "With spin–orbit coupling a gap in r²SCAN is usually too narrow, so it needn't be nearer the real one than the gap without."], "caution": "Some of these results are doubtful; see the notes after them.", "structure": {"cell": {"a": 6.003, "b": 14.149, "c": 6.576}, "sites": [["Li", "4a", 0, 0, 0.25], ["Li", "8j", 0.2433, 0.1689, 0], ["Al", "4b", 0.5, 0, 0.25], ["Bi", "8j", 0.2384, 0.3754, 0]], "relaxed_in": "r²SCAN", "starting_structure": "a calculated one from the Open Quantum Materials Database"}, "values": {"electron_mass_mₑ": 0.37, "electron_masses_by_direction_mₑ": {"along b": 0.28, "along a": 0.37, "along c": 0.54}, "electron_density_of_states_mass_mₑ": 0.36, "effective_density_of_conduction_states_at_300_K_per_cm3": 5.5e+18, "conduction_bottom_at": "zone-boundary point k = (0, 1, 0)", "distance_to_the_next_conduction_band_eV": 0.76, "hole_mass_mₑ": 0.3, "hole_masses_by_direction_mₑ": {"along c": 0.18, "along a": 0.33, "along b": 0.69}, "hole_density_of_states_mass_mₑ": 0.38, "effective_density_of_valence_states_at_300_K_per_cm3": 6e+18, "valence_top_at": "Γ", "distance_to_the_next_valence_band_eV": 0.2}, "ground_state": {"method": "r²SCAN", "program": "dft", "energy_above_hull_meV_per_atom": 0, "magnetic_order": "none"}, "notes_on_the_results": {"notes": ["Spin–orbit coupling, which is left out, takes much of HSE06's gap, so the real masses may be far from these, and even several times lighter.", "With spin–orbit coupling HSE06 leaves little or no gap, so the real crystal may be a semimetal without these band edges.", "The remaining notes are on the crystal's structure and ground state.", "Spin–orbit coupling takes the ground state's density of states at the Fermi level from 0.00 to 0.04 per eV per atom."]}, "run_times": {"this_property": ["r²SCAN single point with band energies (12 atoms, 75 k-points, bands at 40 k-points): 8 s on 4 vCPUs (AMD EPYC).", "r²SCAN single point with band energies, 5 runs (12 atoms, 75 k-points): from 6 s (bands at 207 k-points) to 14 s (bands at 320 k-points) on 16 vCPUs (AMD EPYC), summing to 51 s.", "BoltzTraP2, band interpolation and Boltzmann transport (12 atoms, 4 bands, 721 irreducible k-points): 36 s on 4 vCPUs (AMD EPYC).", "Together these used 17 vCPU-minutes."]}}